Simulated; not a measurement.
{"series": "exchange with a surface group, as the face changes (reaction: H₂(g) + Cl* → H* + HCl(g); crystal: GaP; cover of the other sites: none; other atom's group: H; at a surface Ga atom)", "what_changes": "the face", "about": "These values are gathered from the members' own records, and the series may have further members that aren't given here. A pair of members is compared in the methods that have both. The methods disagree on it if two put it in opposite orders, each by more than any stated margin, and it's otherwise too close to tell if one is within that margin. Signs are counted likewise. A percentage is null where the mean size is within the margin. Agreement between methods doesn't show that they're right.", "quantities": [{"quantity": "the largest rise on the whole way from the reactants to the products, any desorption included, in eV", "methods_and_checks": ["Plane-wave PAW DFT on slabs in VASP 6.6.1, with no zero-point terms. A learned potential proposed the structures, r²SCAN+rVV10 converged them, and any other method is a single point on those. This sort of step hasn't been checked against measurements. Where 17 of our saddles' energies from the gas were set against experiments, mostly for small molecules on silicon and metals, r²SCAN+rVV10 was off by 0.38 eV on average (70% of their mean size), and too low in 16. On the same structures the error was 0.30 eV (55%) in rev-vdW-DF2, 0.28 eV (51%) in RPBE. These checks, and any counts of repeated searches, are from calculations in our DFT code, another code. On our DFT code's structures for 81 cases, VASP's barriers and energies differed from that code's by a mean 0.016 eV in r²SCAN+rVV10 (1.4% of their mean size), by 0.009 eV or less in HSE06-D3(BJ) and RPBE (under 1%), and by 0.031 eV in rev-vdW-DF2 (3%). In the 38 quickest of 64 cases that were repeated whole, r²SCAN+rVV10's values differed by a median 0.013 eV (1%). But three of those searches ended with another path or site, and had values up to fourfold, or 1.5 eV, apart. RPBE has no dispersion term, so can put a state that dispersion binds, as it does a large adsorbed molecule, far too high. The methods' agreement is therefore also counted without it."], "members": [{"member": "(001)-2×4 with mixed dimers", "r²SCAN+rVV10": 1.16, "HSE06-D3(BJ)": 1.19, "rev-vdW-DF2": 1.16, "RPBE": 1.43}, {"member": "(110)", "note": "Its own record lists a doubt.", "r²SCAN+rVV10": 1.24, "HSE06-D3(BJ)": 1.25, "rev-vdW-DF2": 1.17, "RPBE": 0.81}], "agreement": {"margin": 0.03, "all methods but RPBE": {"on_each_member's_sign": {"agree": 2, "disagree": 0}, "on_each_pair's_order": {"agree": 0, "disagree": 0, "too_close_to_tell": 1}}, "all methods": {"on_each_member's_sign": {"agree": 2, "disagree": 0}, "on_each_pair's_order": {"agree": 0, "disagree": 1}}, "HSE06-D3(BJ) against r²SCAN+rVV10": {"on_each_member's_sign": {"agree": 2, "disagree": 0}, "on_each_pair's_order": {"agree": 1, "disagree": 0}, "mean_difference": 0.02, "mean_absolute_difference_as_percent_of_the_mean_size": 1.7, "mean_absolute_difference_in_changes_between_members_as_percent_of_their_mean_size": 25.0}, "rev-vdW-DF2 against r²SCAN+rVV10": {"on_each_member's_sign": {"agree": 2, "disagree": 0}, "on_each_pair's_order": {"agree": 0, "disagree": 0, "too_close_to_tell": 1}, "mean_difference": -0.035, "mean_absolute_difference_as_percent_of_the_mean_size": 2.9, "mean_absolute_difference_in_changes_between_members_as_percent_of_their_mean_size": 87.5}, "RPBE against r²SCAN+rVV10": {"on_each_member's_sign": {"agree": 2, "disagree": 0}, "on_each_pair's_order": {"agree": 0, "disagree": 1}, "mean_difference": -0.08, "mean_absolute_difference_as_percent_of_the_mean_size": 29.2, "mean_absolute_difference_in_changes_between_members_as_percent_of_their_mean_size": 875.0}}}, {"quantity": "the adsorption energy, in eV", "methods_and_checks": ["Plane-wave PAW DFT on slabs in VASP 6.6.1, with no zero-point terms. A learned potential proposed the structures, r²SCAN+rVV10 converged them, and any other method is a single point on those. This sort of step hasn't been checked against measurements. Where 17 of our saddles' energies from the gas were set against experiments, mostly for small molecules on silicon and metals, r²SCAN+rVV10 was off by 0.38 eV on average (70% of their mean size), and too low in 16. On the same structures the error was 0.30 eV (55%) in rev-vdW-DF2, 0.28 eV (51%) in RPBE. These checks, and any counts of repeated searches, are from calculations in our DFT code, another code. On our DFT code's structures for 81 cases, VASP's barriers and energies differed from that code's by a mean 0.016 eV in r²SCAN+rVV10 (1.4% of their mean size), by 0.009 eV or less in HSE06-D3(BJ) and RPBE (under 1%), and by 0.031 eV in rev-vdW-DF2 (3%). In the 38 quickest of 64 cases that were repeated whole, r²SCAN+rVV10's values differed by a median 0.013 eV (1%). But three of those searches ended with another path or site, and had values up to fourfold, or 1.5 eV, apart. RPBE has no dispersion term, so can put a state that dispersion binds, as it does a large adsorbed molecule, far too high. The methods' agreement is therefore also counted without it."], "members": [{"member": "(001)-2×4 with mixed dimers", "r²SCAN+rVV10": -0.04, "HSE06-D3(BJ)": -0.07, "rev-vdW-DF2": -0.04, "RPBE": 0.01}, {"member": "(110)", "note": "Its own record lists a doubt. In its adsorbed state a bond of the surface's own has already changed. Its adsorbed state lies past the path's highest saddle, and isn't the one in which the gas first binds.", "r²SCAN+rVV10": -0.14, "HSE06-D3(BJ)": -0.17, "rev-vdW-DF2": -0.11, "RPBE": 0.05}], "agreement": {"margin": 0.03, "all methods but RPBE": {"on_each_member's_sign": {"agree": 2, "disagree": 0}, "on_each_pair's_order": {"agree": 1, "disagree": 0}}, "all methods": {"on_each_member's_sign": {"agree": 0, "disagree": 1, "too_close_to_tell": 1}, "on_each_pair's_order": {"agree": 0, "disagree": 1}}, "HSE06-D3(BJ) against r²SCAN+rVV10": {"on_each_member's_sign": {"agree": 2, "disagree": 0}, "on_each_pair's_order": {"agree": 1, "disagree": 0}, "mean_difference": -0.03, "mean_absolute_difference_as_percent_of_the_mean_size": 33.3, "mean_absolute_difference_in_changes_between_members_as_percent_of_their_mean_size": 0.0}, "rev-vdW-DF2 against r²SCAN+rVV10": {"on_each_member's_sign": {"agree": 2, "disagree": 0}, "on_each_pair's_order": {"agree": 1, "disagree": 0}, "mean_difference": 0.015, "mean_absolute_difference_as_percent_of_the_mean_size": 16.7, "mean_absolute_difference_in_changes_between_members_as_percent_of_their_mean_size": 30.0}, "RPBE against r²SCAN+rVV10": {"on_each_member's_sign": {"agree": 0, "disagree": 1, "too_close_to_tell": 1}, "on_each_pair's_order": {"agree": 0, "disagree": 1}, "mean_difference": 0.12, "mean_absolute_difference_as_percent_of_the_mean_size": 133.3, "mean_absolute_difference_in_changes_between_members_as_percent_of_their_mean_size": 140.0}}}, {"quantity": "the reaction energy, in eV", "methods_and_checks": ["Plane-wave PAW DFT on slabs in VASP 6.6.1, with no zero-point terms. A learned potential proposed the structures, r²SCAN+rVV10 converged them, and any other method is a single point on those. This sort of step hasn't been checked against measurements. Where 17 of our saddles' energies from the gas were set against experiments, mostly for small molecules on silicon and metals, r²SCAN+rVV10 was off by 0.38 eV on average (70% of their mean size), and too low in 16. On the same structures the error was 0.30 eV (55%) in rev-vdW-DF2, 0.28 eV (51%) in RPBE. These checks, and any counts of repeated searches, are from calculations in our DFT code, another code. On our DFT code's structures for 81 cases, VASP's barriers and energies differed from that code's by a mean 0.016 eV in r²SCAN+rVV10 (1.4% of their mean size), by 0.009 eV or less in HSE06-D3(BJ) and RPBE (under 1%), and by 0.031 eV in rev-vdW-DF2 (3%). In the 38 quickest of 64 cases that were repeated whole, r²SCAN+rVV10's values differed by a median 0.013 eV (1%). But three of those searches ended with another path or site, and had values up to fourfold, or 1.5 eV, apart. RPBE has no dispersion term, so can put a state that dispersion binds, as it does a large adsorbed molecule, far too high. The methods' agreement is therefore also counted without it."], "members": [{"member": "(001)-2×4 with mixed dimers", "r²SCAN+rVV10": 1.13, "HSE06-D3(BJ)": 1.09, "rev-vdW-DF2": 1.1, "RPBE": 0.96}, {"member": "(110)", "note": "Its own record lists a doubt.", "r²SCAN+rVV10": 1.1, "HSE06-D3(BJ)": 1.08, "rev-vdW-DF2": 1.06, "RPBE": 0.8}], "agreement": {"margin": 0.03, "all methods but RPBE": {"on_each_member's_sign": {"agree": 2, "disagree": 0}, "on_each_pair's_order": {"agree": 0, "disagree": 0, "too_close_to_tell": 1}}, "all methods": {"on_each_member's_sign": {"agree": 2, "disagree": 0}, "on_each_pair's_order": {"agree": 0, "disagree": 0, "too_close_to_tell": 1}}, "HSE06-D3(BJ) against r²SCAN+rVV10": {"on_each_member's_sign": {"agree": 2, "disagree": 0}, "on_each_pair's_order": {"agree": 0, "disagree": 0, "too_close_to_tell": 1}, "mean_difference": -0.03, "mean_absolute_difference_as_percent_of_the_mean_size": 2.7, "mean_absolute_difference_in_changes_between_members_as_percent_of_their_mean_size": null}, "rev-vdW-DF2 against r²SCAN+rVV10": {"on_each_member's_sign": {"agree": 2, "disagree": 0}, "on_each_pair's_order": {"agree": 0, "disagree": 0, "too_close_to_tell": 1}, "mean_difference": -0.035, "mean_absolute_difference_as_percent_of_the_mean_size": 3.1, "mean_absolute_difference_in_changes_between_members_as_percent_of_their_mean_size": null}, "RPBE against r²SCAN+rVV10": {"on_each_member's_sign": {"agree": 2, "disagree": 0}, "on_each_pair's_order": {"agree": 0, "disagree": 0, "too_close_to_tell": 1}, "mean_difference": -0.235, "mean_absolute_difference_as_percent_of_the_mean_size": 21.1, "mean_absolute_difference_in_changes_between_members_as_percent_of_their_mean_size": null}}}]}